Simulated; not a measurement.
{"formula": "AlN", "crystal": "AlN", "space_group": "P6_3mc", "property": "how much a point defect lowers the lattice thermal conductivity", "of": {"defect": "As between the atoms", "charge": 0, "unpaired_electrons": 1, "masses_amu": {"As": 74.9}, "1e20_per_cm3_as_percent_of_the_atoms": 0.1}, "series": ["Defects between the atoms in AlN, at a charge of 0, as scatterers of heat", "As between the atoms in AlN, at each charge, as a scatterer of heat", "As between the atoms in different crystals, at a charge of 0, as a scatterer of heat"], "method": {"programs": "VASP 6.6.1 for the forces, phono3py 4.13 for three-phonon scattering and the Boltzmann equation, FourPhonon 1.3 for four-phonon scattering, and our own scripts for the sum over the three lowest branches, isotope scattering (by Tamura's formula), relaxations, force constants and T-matrix", "steps": ["The defect's spin and starting structure were taken from a separate search of ours in VASP, among several structures.", "It was relaxed in r²SCAN in supercells of 72 and 192 sites, and from r²SCAN's structure in HSE06 and in PBEsol in 72, each at that method's own lattice constants, with its spin held. Since one k-point can distort a defect in the small supercell, r²SCAN relaxed it there with 3 symmetric ones, and the force that one alone then leaves was taken out of the other two methods' relaxations. Its distances and stretching constants are given for the large supercell in r²SCAN, and for the small one in the other two. ", "In each of those, force constants were calculated for the guest and its first neighbours, and for any far-moved or spin-bearing atoms and their neighbours, by moves of ±0.02 Å, with symmetry used for equivalent atoms. In r²SCAN's small supercell that was done for the nearest 18 atoms, out to about the second neighbours, and every method takes the outer ones' part from there. HSE06 and PBEsol take the change from the small supercell to the large one from r²SCAN. Further out, to about 9 Å, the change in the force constants comes from the defect's strain and the pure crystal's third-order constants.", "Each phonon's rate of scattering is the T-matrix's, which holds to all orders for one defect in an endless crystal (after Mingo and others, 2010). It's averaged over the defect's orientations, multiplied by the concentration, and added to the phonon's other rates. A rate that is given for a frequency is a weighted mean over the phonons within about 12% of it, each scaled to it as the fourth power (or within about 20% and as the square, for the pure crystal's). So near a sharp resonance it can be far from the rate at that very frequency. Mass and bonds interfere, so their separate parts don't add up to the whole. A resonance here is a frequency at which one scattering channel's phase shift rises through an odd multiple of π/2, where that channel scatters as strongly as it can. It may be sharp or very broad, and is counted only if the shift goes on by at least 0.1π before it falls back. The shifts are found with the crystal's spectrum smoothed over about 0.2% of its highest frequency, so a resonance that needs a sharper feature of that spectrum, such as a flat band's edge, isn't counted. In 200 tests on coarser grids of frequencies and wavevectors, 96% gave the same result within 3%. In the others the lowest resonance moved by up to 60%, or was found on only one grid.", "The pure crystal was relaxed in each method, at 0 K and with no thermal expansion. HSE06's was relaxed in r²SCAN with the hybrid's change in the forces and stress added, as found in a supercell of 72 atoms.", "Its harmonic force constants come from moving each atom by ±0.02 Å, in r²SCAN in a supercell of 192 atoms. HSE06's and PBEsol's are those, plus the method's own difference from r²SCAN in 72 atoms. Each supercell has one k-point, away from Γ, and a cutoff of 420 eV. The dipoles' long-range part has VASP's Born charges in PBEsol, and the electronic permittivity in r²SCAN from our DFT code. It's multiplied by 1.01 in HSE06 and 0.92 in PBEsol, as fitted to their distant force constants.", "Its third- and fourth-order constants were fitted to the forces in small, randomly shaken supercells, in r²SCAN and in PBEsol. HSE06 has no fit of its own. It takes r²SCAN's, with the third order multiplied by 0.99, the ratio of the two methods' cubic forces in one shaken supercell.", "The conductivity is the lattice's alone, with three-phonon, four-phonon and natural isotope scattering, and is a mean over directions unless one is named. Relaxation times were summed over a mesh of 10,625 wavevectors, except in the three lowest branches, which our own script summed over 6,000 distinct ones that crowd towards Γ. There the three- and four-phonon rates are interpolated, with the three-phonon ones near Γ calculated on meshes two and four times as fine. For longer waves than were calculated, both are taken to fall as the square of the frequency. What the full solution of the Boltzmann equation adds to the relaxation times' result was taken from a mesh of 2,025 wavevectors, and the tunnelling between branches was added."], "known_error": "This method missed our pass mark against measurements at 300 K. For 11 impurities that give few free carriers, r²SCAN's added thermal resistivity is typically off by a factor of 1.6, either way, where the mark was 1.5. The worst three are off by 2.5 to 3, and the conductivity itself typically by 22%. Of 21 pairs of their samples that differ clearly, 15 are in the right order. A twelfth impurity gave no result. No interstitial is in that check. The change in the force constants is cut off beyond the nearest atoms, in every method alike. Against r²SCAN's own forces for a frozen sound wave, on ten dopants, that put the bonds' part of the scattering off by about 10% in the middle of the acoustic band, and by a typical factor of 1.5 (2.7 at worst) at the lowest frequencies tested, either way. Against published calculations of 12 defects, r²SCAN's added resistivity is within 40% for nine. For three shallow dopants it's about two to four times smaller than theirs, which we haven't explained."}, "results": {"r²SCAN": {"mean_conductivity_at_300_K_W_per_m_K": {"pure": 339, "1e17 per cm³": 336, "1e18 per cm³": 317, "1e19 per cm³": 233, "1e20 per cm³": 96.8, "1e21 per cm³": 28.1}, "defects_per_cm3_that_lower_it_by": {"a tenth": 1.7e+18, "half": 2.8e+19}, "with_1e20_defects_per_cm3": {"fall_at_300_K_percent": 71, "added_thermal_resistivity_at_300_K_m_K_per_kW": 7.4, "conductivity_at_300_K_with_part_of_the_scattering_W_per_m_K": {"the change of the bonds alone, as if the guest had no mass": 130}, "other_conductivities_W_per_m_K": {"across c, at 300 K": {"pure": 347, "with_defects": 95.2}, "along c, at 300 K": {"pure": 324, "with_defects": 100}, "at 200 K": {"pure": 724, "with_defects": 127}, "at 400 K": {"pure": 219, "with_defects": 80.7}, "at 600 K": {"pure": 129, "with_defects": 61.7}, "with boundaries that limit free paths to 20 nm, at 300 K": {"pure": 36.8, "with_defects": 24.2}, "with boundaries that limit free paths to 100 nm, at 300 K": {"pure": 103, "with_defects": 43.5}, "with boundaries that limit free paths to 1000 nm, at 300 K": {"pure": 227, "with_defects": 62.7}}, "below_which_half_of_the_heat_is_carried_by_relaxation_times_at_300_K": {"frequency_THz": {"pure": 5.4}, "free_path_nm": {"pure": 280}}, "mean_scattering_rates_of_phonons_at_300_K_per_ns": {"2 THz": {"by_the_defects": 3.7, "by_their_bonds_alone": 1.0, "in_the_pure_crystal": 3.2}, "3 THz": {"by_the_defects": 140, "by_their_bonds_alone": 6.7, "in_the_pure_crystal": 7.0}, "4 THz": {"by_the_defects": 300, "by_their_bonds_alone": 38, "in_the_pure_crystal": 13}, "6 THz": {"by_the_defects": 160, "by_their_bonds_alone": 190, "in_the_pure_crystal": 32}, "8 THz": {"by_the_defects": 170, "by_their_bonds_alone": 180, "in_the_pure_crystal": 63}, "12 THz": {"by_the_defects": 190, "by_their_bonds_alone": 180, "in_the_pure_crystal": 150}}}, "lowest_resonance": {"frequency_THz": 3.4}, "the_guest's_neighbours": [{"to": "1 N", "distance_Å": 1.8, "stretching_constant_eV_per_Å2": 25.4}, {"to": "1 Al", "distance_Å": 2.23, "stretching_constant_eV_per_Å2": 15.8}, {"to": "1 Al", "distance_Å": 2.25, "stretching_constant_eV_per_Å2": 13.5}], "principal_stiffnesses_against_moving_that_atom_alone_eV_per_Å2": {"As": [5.5, 26.0, 37.5]}}, "HSE06": {"mean_conductivity_at_300_K_W_per_m_K": {"pure": 334, "1e17 per cm³": 332, "1e18 per cm³": 312, "1e19 per cm³": 231, "1e20 per cm³": 96.2, "1e21 per cm³": 27.9}, "defects_per_cm3_that_lower_it_by": {"a tenth": 1.7e+18, "half": 2.9e+19}, "with_1e20_defects_per_cm3": {"fall_at_300_K_percent": 71, "added_thermal_resistivity_at_300_K_m_K_per_kW": 7.4, "conductivity_at_300_K_with_part_of_the_scattering_W_per_m_K": {"the change of the bonds alone, as if the guest had no mass": 129}, "other_conductivities_W_per_m_K": {"across c, at 300 K": {"pure": 342, "with_defects": 94.4}, "along c, at 300 K": {"pure": 320, "with_defects": 99.9}, "at 200 K": {"pure": 712, "with_defects": 125}, "at 400 K": {"pure": 216, "with_defects": 80.3}, "at 600 K": {"pure": 127, "with_defects": 61.3}, "with boundaries that limit free paths to 20 nm, at 300 K": {"pure": 36.8, "with_defects": 24.2}, "with boundaries that limit free paths to 100 nm, at 300 K": {"pure": 102, "with_defects": 43.3}, "with boundaries that limit free paths to 1000 nm, at 300 K": {"pure": 224, "with_defects": 62.4}}, "below_which_half_of_the_heat_is_carried_by_relaxation_times_at_300_K": {"frequency_THz": {"pure": 5.3}, "free_path_nm": {"pure": 280}}, "mean_scattering_rates_of_phonons_at_300_K_per_ns": {"2 THz": {"by_the_defects": 3.8, "by_their_bonds_alone": 1.1, "in_the_pure_crystal": 3.3}, "3 THz": {"by_the_defects": 140, "by_their_bonds_alone": 7.1, "in_the_pure_crystal": 7.1}, "4 THz": {"by_the_defects": 300, "by_their_bonds_alone": 39, "in_the_pure_crystal": 14}, "6 THz": {"by_the_defects": 160, "by_their_bonds_alone": 200, "in_the_pure_crystal": 32}, "8 THz": {"by_the_defects": 180, "by_their_bonds_alone": 180, "in_the_pure_crystal": 65}, "12 THz": {"by_the_defects": 190, "by_their_bonds_alone": 180, "in_the_pure_crystal": 150}}}, "lowest_resonance": {"frequency_THz": 3.4}, "the_guest's_neighbours": [{"to": "1 N", "distance_Å": 1.8, "stretching_constant_eV_per_Å2": 24.4}, {"to": "1 Al", "distance_Å": 2.23, "stretching_constant_eV_per_Å2": 15.8}, {"to": "1 Al", "distance_Å": 2.26, "stretching_constant_eV_per_Å2": 13.0}], "principal_stiffnesses_against_moving_that_atom_alone_eV_per_Å2": {"As": [5.4, 26.3, 38.1]}}, "PBEsol": {"mean_conductivity_at_300_K_W_per_m_K": {"pure": 308, "1e17 per cm³": 306, "1e18 per cm³": 287, "1e19 per cm³": 210, "1e20 per cm³": 85.6, "1e21 per cm³": 24.6}, "defects_per_cm3_that_lower_it_by": {"a tenth": 1.6e+18, "half": 2.7e+19}, "with_1e20_defects_per_cm3": {"fall_at_300_K_percent": 72, "added_thermal_resistivity_at_300_K_m_K_per_kW": 8.4, "conductivity_at_300_K_with_part_of_the_scattering_W_per_m_K": {"the change of the bonds alone, as if the guest had no mass": 111}, "other_conductivities_W_per_m_K": {"across c, at 300 K": {"pure": 314, "with_defects": 83.7}, "along c, at 300 K": {"pure": 297, "with_defects": 89.3}, "at 200 K": {"pure": 644, "with_defects": 109}, "at 400 K": {"pure": 201, "with_defects": 72.0}, "at 600 K": {"pure": 118, "with_defects": 55.5}, "with boundaries that limit free paths to 20 nm, at 300 K": {"pure": 35.5, "with_defects": 23.1}, "with boundaries that limit free paths to 100 nm, at 300 K": {"pure": 97.6, "with_defects": 40.8}, "with boundaries that limit free paths to 1000 nm, at 300 K": {"pure": 211, "with_defects": 57.7}}, "below_which_half_of_the_heat_is_carried_by_relaxation_times_at_300_K": {"frequency_THz": {"pure": 5.2}, "free_path_nm": {"pure": 260}}, "mean_scattering_rates_of_phonons_at_300_K_per_ns": {"2 THz": {"by_the_defects": 5.8, "by_their_bonds_alone": 1.5, "in_the_pure_crystal": 3.7}, "3 THz": {"by_the_defects": 400, "by_their_bonds_alone": 11, "in_the_pure_crystal": 7.8}, "4 THz": {"by_the_defects": 170, "by_their_bonds_alone": 88, "in_the_pure_crystal": 15}, "6 THz": {"by_the_defects": 180, "by_their_bonds_alone": 210, "in_the_pure_crystal": 36}, "8 THz": {"by_the_defects": 190, "by_their_bonds_alone": 180, "in_the_pure_crystal": 70}, "12 THz": {"by_the_defects": 180, "by_their_bonds_alone": 180, "in_the_pure_crystal": 180}}}, "lowest_resonance": {"frequency_THz": 3.1}, "the_guest's_neighbours": [{"to": "1 N", "distance_Å": 1.83, "stretching_constant_eV_per_Å2": 20.9}, {"to": "1 Al", "distance_Å": 2.24, "stretching_constant_eV_per_Å2": 14.7}, {"to": "1 Al", "distance_Å": 2.27, "stretching_constant_eV_per_Å2": 12.4}], "principal_stiffnesses_against_moving_that_atom_alone_eV_per_Å2": {"As": [4.6, 23.6, 34.6]}}}, "agreement": "At 300 K, 1e20 of these defects per cm³ lower the mean conductivity by 71% in r²SCAN, 71% in HSE06 and 72% in PBEsol. So the methods agree closely on the added resistivity, whose largest value is 1.14 times the smallest. The lowest resonance is at 3.4 THz in r²SCAN, 3.4 THz in HSE06 and 3.1 THz in PBEsol.", "structure": {"host": {"cell_in_Å": {"r²SCAN": {"a": 3.105, "c": 4.976}, "HSE06": {"a": 3.104, "c": 4.975}, "PBEsol": {"a": 3.113, "c": 4.982}}, "sites_in_r²SCAN": [["Al", "2b", 0.3333, 0.6667, 0.0017], ["N", "2b", 0.3333, 0.6667, 0.3833]], "starting_structure": "a measured one from the Crystallography Open Database"}, "the_guest's_place_in_r²SCAN_as_fractions_of_the_cell": [0.808, 0.404, 0.785], "nearby_atoms_in_r²SCAN_in_Å_from_the_guest_with_x_along_a_and_y_in_the_plane_of_a_and_b": [["As", 0.0, 0.0, 0.0], ["N", -0.89, -0.51, 1.47], ["Al", 1.62, 0.94, 1.2], ["Al", -0.38, -0.22, -2.21], ["Al", -2.14, 0.78, 1.3], ["Al", -0.4, -2.24, 1.3], ["N", 1.29, 0.75, -2.16], ["N", 2.94, -0.17, 0.48], ["N", 1.32, 2.63, 0.48], ["N", -1.98, 0.75, -2.19], ["N", -0.35, -2.09, -2.19], ["Al", 2.79, -0.17, -1.43], ["Al", 1.24, 2.5, -1.43], ["N", 1.21, -2.87, 0.51], ["N", -1.88, 2.48, 0.51], ["N", 1.27, 0.74, 3.01]]}, "notes": {"on all the methods": ["These values are for this defect alone, spread at random, with no clusters or precipitates. The higher concentrations may be far more than the crystal can dissolve.", "Scattering by the defect's spin, or by its hopping between equivalent distortions, is left out.", "Spin–orbit coupling is left out.", "In r²SCAN, the added resistivity at 1e20 per cm³ changes by 2.2% without the finest mesh of wavevectors, by relaxation times, and by 0.52% if the second neighbours' own force constants come from the strain alone.", "The pure crystal's own force constants and scattering rates were calculated once beforehand, in 203 core-hours, which the runs below leave out."]}, "run_times": ["r²SCAN relaxation in VASP, 3 runs (73 to 193 atoms): 1,047 to 1,885 s each on 32 vCPUs (AMD EPYC, Intel Xeon).", "r²SCAN relaxation in VASP (73 atoms): 119 s on 16 vCPUs (AMD EPYC).", "r²SCAN force constants in VASP, 3 runs (73 atoms): 1,131 to 2,364 s each on 16 vCPUs (AMD EPYC, Intel Xeon).", "the change in the force constants, and the supercell's stability, 4 runs: 1 to 3 s each on 4 vCPUs (AMD EPYC, Intel Xeon).", "r²SCAN force constants in VASP, 11 runs (193 atoms): 1,325 to 4,244 s each on 32 vCPUs (AMD EPYC, Intel Xeon).", "the T-matrix, and the Boltzmann equation in phono3py, 3 runs: 192 to 258 s each on 16 vCPUs (AMD EPYC, Intel Xeon).", "the scattering's phase shifts, for any resonances, 3 runs: 64 to 93 s each on 16 vCPUs (AMD EPYC).", "HSE06 relaxation in VASP (73 atoms): 1,273 s on 16 vCPUs (AMD EPYC).", "HSE06 single point, with the orbitals' phases, in VASP (73 atoms): 389 s on 16 vCPUs (AMD EPYC).", "HSE06 force constants in VASP, 6 runs (73 atoms): 1,605 to 2,494 s each on 16 vCPUs (AMD EPYC, Intel Xeon).", "PBEsol relaxation in VASP (73 atoms): 320 s on 16 vCPUs (Intel Xeon).", "PBEsol force constants in VASP (73 atoms): 1,895 s on 16 vCPUs (Intel Xeon)."]}